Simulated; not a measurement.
{"formula": "LaRu", "space_group": "P6_3/mmc", "property": "orbital make-up of the electronic states", "method": {"name": "r²SCAN, with Löwdin's projections of the states", "program": "our DFT code", "known_error": "In our tests on 61 crystals, our DFT code and VASP agreed within 0.05 eV on a centre and 1 point on a share nine times in ten, but another choice of orbitals often changes a share by 10 to 60% of itself, and typically moves a centre by 0.1 eV, or by 0.3 for an early metal's d and 0.7 for a metal's p."}, "notes": ["Our DFT code projects the states on free atoms' orbitals, made orthogonal by Löwdin's method, and our own script averages over energy, so counts and shares are approximate.", "A shell's centre is the mean energy of the middle 80% of its filled states, over all its element's atoms, and its marks are the means around their 10% and 90% points. Its count includes its share of the bonds, so a formally empty shell has one too.", "Energies are from the Fermi level, and states are counted down to −12 eV, or −17 for La 5d. A shell may have gaps between its marks, so its centre is a mean and needn't be a level. Weight in a distant band can pull a mark far out, and the centre too.", "Densities of states are of both spins, and are converged to about 5%, except beside narrow peaks and in dips. Those at the Fermi level are averaged over about 0.1 eV, so beside a steep edge they take in its tail.", "The rest of the states lies in shells that aren't named, such as most elements' outer s, or in no orbital, as between the atoms. Most metals' empty p shells aren't projected on, so their neighbours' counts and shares take in part of that weight.", "The d shell of La is wide enough to take in part of the neighbours' states, so its weight in the filled states and at the Fermi level can be too high.", "The f shell of La is empty in the free atom, so its count is mixed in from other states, and its weight in the filled states and at the Fermi level depends much on the projection."], "structure": {"cell": {"a": 4.934, "c": 4.835}, "sites": [["La", "2c", "1/3", "2/3", 0.25], ["Ru", "2a", 0, 0, 0]], "relaxed_in": "r²SCAN", "starting_structure": "a calculated one from the Open Quantum Materials Database"}, "values": {"filled_shells": {"La 5d": {"electrons_per_atom": 2.1, "centre_eV": -1.84, "lower_mark_eV": -3.3, "upper_mark_eV": -0.5}, "La 4f": {"electrons_per_atom": 0.2, "centre_eV": -1.45, "lower_mark_eV": -3.0, "upper_mark_eV": -0.3}, "Ru 4d": {"electrons_per_atom": 7.3, "centre_eV": -2.1, "lower_mark_eV": -3.8, "upper_mark_eV": -0.8}}, "states_at_the_fermi_level_per_eV_per_atom": 0.46, "mean_states_per_eV_per_atom_in_ranges_from_the_fermi_level": {"−1.5 to 0 eV": 1.24, "−0.3 to 0 eV": 0.67, "0 to 0.3 eV": 0.39, "0 to 1.5 eV": 0.81}, "shares_at_the_fermi_level_percent": {"Ru 4d": 46, "La 5d": 34, "La 4f": 5, "the rest": 15}, "states_at_the_fermi_level_per_eV_per_atom_of_its_element": {"La 5d": 0.32, "La 4f": 0.045, "Ru 4d": 0.42}}, "ground_state": {"method": "r²SCAN", "program": "our DFT code", "energy_above_hull_meV_per_atom": 0, "magnetic_order": "none"}, "notes_on_the_results": {"notes": ["Within 1.5 eV of the Fermi level the density of states, per eV and atom and averaged over about 0.1 eV, is highest (2.13) at the lower end of that range. Within 1.5 eV of the Fermi level it is lowest (0.37) at +0.35 eV."]}, "run_times": {"this_property": ["Our DFT code, r²SCAN single point with density of states (4 atoms, 8×8×8 k-mesh, 3,150-point k-mesh for the density of states): 17 s on 4 vCPUs (AMD EPYC)."]}}